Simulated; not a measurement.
{"formula": "Nd3PbN", "space_group": "Pm-3m", "property": "electric field gradients and quadrupole couplings", "method": {"name": "r²SCAN+rVV10", "program": "our DFT code", "known_error": "In our tests on 74 crystals, 83 quadrupole couplings of various elements lay typically 10% from the measured ones, and within 25% four times in five, though small ones can be far off."}, "notes": ["The gradients are for atoms at rest. Vzz is the tensor's principal value of largest size.", "Spin–orbit coupling is left out, which can move the gradients at and beside Pb. In our tests it moved some heavy elements' by next to nothing, and Bi's in Bi₂Se₃ by over half.", "In our tests on five metals of lanthanides with 4f in the core, each relaxed in both codes, our DFT code's and VASP's gradients at atoms other than the lanthanide and Pt differed by up to a quarter, and small ones and their asymmetries by more.", "The remaining notes are on the crystal's structure and ground state.", "Nd is calculated as trivalent, with its 4f electrons held in the core, so their moment and levels are left out. Its PAW file is pslibrary's, regenerated with an added f projector that was set by agreement with VASP.", "The ground state's values with spin–orbit coupling are our DFT code's without it, plus the changes that VASP finds in r²SCAN, since our DFT code can't add it with our PAW files that hold 4f electrons in the core."], "values": {"sites": {"Nd": {"Vzz_1e21_V_per_m2": null}, "Pb": {"Vzz_1e21_V_per_m2": 0.0}, "N": {"Vzz_1e21_V_per_m2": 0.0}}}, "structure": {"cell": {"a": 5}, "sites": [["Nd", "3c", 0, 0.5, 0.5], ["Pb", "1a", 0, 0, 0], ["N", "1b", 0.5, 0.5, 0.5]], "relaxed_in": "r²SCAN+rVV10", "starting_structure": "a calculated one from the Materials Project"}, "ground_state": {"method": "r²SCAN+rVV10", "program": "our DFT code", "energy_above_hull_meV_per_atom": 0, "magnetic_order_without_4f_moments": "none"}, "notes_on_the_results": {"notes": ["In 10²¹ V/m², Vzz comes out as −33.2 (asymmetry 0.00) at Nd. That isn't given as a value, since the 4f electrons are frozen as a round shell, which leaves out their own gradient."]}, "run_times": {"this_property": ["Our DFT code, r²SCAN+rVV10 single point with electric field gradients, 2 runs (5 atoms): 10 s (1,458 k-points) and 17 s (3,456 k-points) on 4 vCPUs (AMD EPYC)."]}}